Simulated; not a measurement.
{"step": "Ti(N(CH3)2)* → Ti(CH3NCH2)* + H*", "face": "TiN(100)", "about": "Part of a network of reactions for the thermal atomic layer deposition of TiN on itself. The slab was cut from the crystal at rev-vdW-DF2's lattice (a = 4.230 Å), and is 6.4 Å thick, with its lowest 50% of atoms held and N and Ti outermost. In rev-vdW-DF2 it had the lowest surface energy of 6 endings with the film's own formula, of 6 low-index faces that aren't polar, each in its smallest cell. In rev-vdW-DF2's tests of this slab with Cl, CO and an adatom, a finer k-mesh than the energies' moved an energy of adsorption by up to 0.03 eV (1.4%), a wider cell (where the site was the same) by 0.010 eV (0.5%), and more held layers by 0.12 eV (6.2%), where the percentages are of those energies' mean size. Its low work function can bring the program's warning of density in the vacuum, but 7.5 Å more vacuum moved the energies of NH₃, NH₂ and Br by under 0.001 eV (0.1% of their binding). Vibrations are taken on a rigid slab, so by the reduced mass the stretch of a bond to one of its N, other than H's, can be a quarter or more too low.", "method": "Plane-wave PAW DFT in our DFT code. rev-vdW-DF2 made the structures and vibrations, from starts that learned potentials proposed, and r²SCAN+rVV10, optB88-vdW and RPBE are single points on those structures. optB88-vdW is close kin to rev-vdW-DF2, so their agreement shows little, and RPBE has no dispersion, so it binds large fragments too weakly. A star marks what is adsorbed. Each fragment is alone in its cell on a clean face, where a film that grows is crowded and rough. Energies are electronic, with no zero-point energy unless they say so. The slab is Ti48N48, with its lowest 48 atoms held, in a cell of 1.07 nm² by 25 Å, with a dipole correction. Its k-mesh is 2×2 shifted for structures and 3×3 for energies, which are extrapolated from a Gaussian smearing of 0.2 eV. Each energy had a search for lower electronic states. rev-vdW-DF2's also tested for a magnet, and the other methods have spin only where it found one. Wavenumbers are with the slab held still, so by the reduced mass the stretch of a bond to one of its atoms is too low, by up to about half where that atom is much the lighter. Reactants and products are each at their lowest found, and apart, from runs that aren't among those timed here. Atoms count as bonded within 1.22 times the sum of their covalent radii plus 0.1 Å, and hollows of different stacking aren't told apart.", "search": "The learned potential PET-MAD began 18 scans and 40 guesses with the bonds half made, and refined the lowest, which it also tried at 24 other places. Another learned potential climbed from 32 copies of the lowest tops. DFT tried 1 of the lowest paths, and a lower one may exist. Moves between sites and conformers are taken to be faster than the step. One calculator jumped between all these structures, which is the likely cause of any warning on its trajectory's energy.", "known_errors": ["Against 15 barriers of small molecules on Ru, Rh, Ir and NiAl, derived from measurements (three are those of functionals that match molecular beams, one of them RPBE), the mean absolute error was 0.41 eV (46% of the mean size) in rev-vdW-DF2, 0.50 (55%) in r²SCAN+rVV10, 0.35 (39%) in optB88-vdW and 0.16 (18%) in RPBE. On average rev-vdW-DF2 put the 7 from the gas 0.56 eV (77%) too low, the 5 splittings on the surface 0.29 eV (31%) too low and the 3 recombinations 0.28 eV (22%) too high. In rev-vdW-DF2, 29 differences between them of over 0.2 eV (0.87 on average) were 58% off, and 86% had the right sign. So rev-vdW-DF2 missed our pass mark (0.2 eV and 25%, with differences under 50% off and 85% right in sign). RPBE met it. Trends between faces are barely tested. No measured case had a halogen, a precursor or a large ligand, or was on Mo or a silicide.", "In all 26 whole reactions that were checked against tabulated enthalpies (of metal halides, carbonyls and RuO₄), all four methods put the way from the gaseous precursor to the film too far uphill, by a mean 1.6 to 1.9 eV a molecule (47% to 57% of the mean size). Their spread doesn't show this error, and how it's shared among the steps is unknown.", "A random 162 steps were searched again on PET-MAD alone, about three times as hard and from another seed. In rev-vdW-DF2 its top was over 0.1 eV lower (about 14% of a typical barrier) in 24, and that much higher in 11. Only 10 of the lower ones were converged saddles that lead to the products, and those were at most 0.5 eV lower.", "As a test of the program alone, VASP made r²SCAN+rVV10 single points on the same structures for 1099 steps of smaller fragments without spin. Its barriers differed from our DFT code's by a mean 0.004 eV (0.6% of their mean size), and by at most 0.03."], "outcome": "The top is a saddle that was converged on DFT's forces, with a negative curvature along its mode. DFT relaxations from its two sides gave the structures before and after it. Those could stop at 0.05 eV/Å, so either may be a shelf and no true minimum.", "top_above_the_reactants_eV": {"rev-vdW-DF2": 0.44, "r²SCAN+rVV10": 0.5, "optB88-vdW": 0.5, "RPBE": 0.46, "range": "0.06 eV, 13% of their mean size (0.06 eV without RPBE)"}, "reaction_energy_eV": {"rev-vdW-DF2": 0.6, "r²SCAN+rVV10": 0.65, "optB88-vdW": 0.59, "RPBE": 0.62, "range": "0.06 eV, 10% of their mean size (0.06 eV without RPBE)", "signs": "agree"}, "rates": {"about": "By transition-state theory, at kT/h over the highest in free energy of the top and the two sides, with no tunnelling, diffusion or count of equivalent paths. Where two fragments meet, a constant is per site, and is to be multiplied by both coverages. The adsorbate's atoms vibrate harmonically on a rigid slab, with imaginary modes and those under 50 cm⁻¹ raised to that, which understates the entropy of what is loosely bound.", "°C": [200, 300, 400], "forward": {"rev-vdW-DF2_zero_point_change_to_the_top_eV": -0.14, "rev-vdW-DF2_prefactor_over_the_top_at_300_°C_per_s": "2.2e+12", "log10_rate_constant_per_s": {"rev-vdW-DF2": [8.0, 8.9, 9.5], "r²SCAN+rVV10": [7.5, 8.4, 9.1], "optB88-vdW": [8.0, 8.9, 9.5], "RPBE": [7.7, 8.6, 9.3], "range": [0.5, 0.5, 0.4], "range_without_RPBE": [0.5, 0.5, 0.4]}}, "backward": "In every method its free energy only falls, so it's at the theory's ceiling of kT/h, about 1e13 per s."}, "in_rev-vdW-DF2": {"apart": {"Ti(N(CH3)2)*": "Ti to 1 N and 4 Ti; N to 1 Ti", "Ti(CH3NCH2)*": "Ti to 1 N and 4 Ti; N to 1 Ti", "H*": "H to 1 Ti"}, "along_the_path": {"before": {"eV_against_the_top_on_the_structures_mesh": -0.45, "parting_C7–H10_Å": 1.1, "bonded": "Ti to 1 N and 4 Ti; N to 1 Ti"}, "top": {"eV_against_the_top_on_the_structures_mesh": 0.0, "parting_C7–H10_Å": 1.53, "bonded": "Ti to 1 N and 4 Ti; N to 1 Ti"}, "after": {"eV_against_the_top_on_the_structures_mesh": -0.73, "parting_C7–H10_Å": 2.61, "bonded": "Ti to 1 N and 4 Ti; N to 1 Ti; H to 1 Ti"}}, "at_the_top": {"bonds_to_the_slab_Å": {"Ti1–N(s)": [1.9], "Ti1–Ti(s)": [2.77, 2.87, 3.04, 3.19], "N6–Ti(s)": [2.22]}, "own_bonds_Å": {"Ti1–N6": 2.03, "C2–N6": 1.46, "Ti1–C7": 2.21, "N6–C7": 1.42, "Ti1–H10": 1.77}, "bader_charge_e": 0.1, "bader_charges_e": {"Ti1": 1.07, "C2": 0.33, "N6": -1.19, "C7": 0.16}, "work_function_eV": {"clean": 3.17, "with_it": 3.0}, "d_band_centre_of_the_bonded_atoms_when_clean_eV": 0.79, "moment_of_the_cell_μB": 0.9, "largest_move_of_a_slab_atom_Å": 0.16, "wavenumbers_cm-1": "1064i 89 104 125 168 199 223 242 311 382 426 508 632 893 920 1041 1070 1101 1157 1182 1379 1422 1425 1445 1703 2859 2865 2910 2949 2973", "structure_Å": "Ti1 0.00 0.00 1.90; C2 2.36 1.82 2.97; H3 1.95 2.74 2.52; H4 2.04 1.77 4.03; H5 3.47 1.88 2.96; N6 1.90 0.66 2.21; C7 1.90 -0.59 2.87; H8 1.74 -0.53 3.97; H9 2.70 -1.31 2.62; H10 0.92 -1.49 2.12; Ti(s) -0.55 2.41 -0.12; Ti(s) 2.03 0.69 0.00; Ti(s) -2.28 -0.16 -0.11; Ti(s) 0.32 -1.92 -0.07; N(s) -0.13 0.25 0.02"}}, "notes": ["In rev-vdW-DF2, r²SCAN+rVV10, optB88-vdW, RPBE the top lies below the reactants or the products, so the barrier is only the rise to the higher of those."], "run_times": ["a search for a fragment's poses with the learned potential PET-MAD (106 atoms): 474 s on 16 vCPUs (AMD EPYC).", "a search for a step's saddles with the learned potential PET-MAD (106 atoms): 1,516 s on 16 vCPUs (Intel Xeon).", "rev-vdW-DF2 search for a saddle and its ends in our DFT code, with the learned potential PET-MAD choosing the steps (106 atoms): 988 s on 16 vCPUs (AMD EPYC).", "rev-vdW-DF2 relaxation of a slab in our DFT code (96 atoms): 72 s on 16 vCPUs (Intel Xeon).", "rev-vdW-DF2 single point on a slab in our DFT code, with a search for lower electronic states, 2 runs (96 atoms): 53 to 339 s each on 16 vCPUs (AMD EPYC, Intel Xeon).", "r²SCAN+rVV10 single point on a slab in our DFT code, with a search for lower electronic states (96 atoms): 141 s on 16 vCPUs (AMD EPYC).", "optB88-vdW single point on a slab in our DFT code, with a search for lower electronic states (96 atoms): 53 s on 16 vCPUs (AMD EPYC).", "RPBE single point on a slab in our DFT code, with a search for lower electronic states (96 atoms): 125 s on 16 vCPUs (Intel Xeon).", "searches for saddles and their ends with a learned potential, and not DFT (106 atoms): 18 s on one shared H100.", "rev-vdW-DF2 single point on a slab in our DFT code, with a search for lower electronic states (106 atoms): 272 s on 32 vCPUs (Intel Xeon).", "r²SCAN+rVV10 single point on a slab in our DFT code, with a search for lower electronic states (106 atoms): 382 s on 32 vCPUs (Intel Xeon).", "optB88-vdW single point on a slab in our DFT code, with a search for lower electronic states (106 atoms): 182 s on 32 vCPUs (Intel Xeon).", "RPBE single point on a slab in our DFT code, with a search for lower electronic states (106 atoms): 382 s on 32 vCPUs (Intel Xeon).", "rev-vdW-DF2 force constants of an adsorbate by finite differences in our DFT code, 2 runs (106 atoms): 762 to 3,176 s each on 16 vCPUs (AMD EPYC, Intel Xeon)."]}